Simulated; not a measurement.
{"formula": "CaTaO2N", "space_group": "P2_1/c", "property": "effective masses", "method": {"name": "r²SCAN without spin–orbit coupling or phonons, as the bare bands' conductivity masses, averaged over each edge's carriers at 300 K", "program": "The DFT code and BoltzTraP2 26.3.1", "known_error": "In our tests against HSE06 with spin–orbit coupling, r²SCAN's mean masses were 8% off for the electrons of 12 semiconductors and 13% off for the holes of nine, which were mostly too light."}, "notes": ["A carrier's mass is the harmonic mean over directions.", "The distance to the next band is the least at one k-point, among the states within 0.1 eV of the edge.", "Spin–orbit coupling on its heavy atoms can change the masses markedly.", "The remaining notes are on the crystal's structure and ground state.", "The gap in r²SCAN is typically 20 to 30% too narrow, by our tests."], "caution": "The crystal's structure or ground state is in some doubt; see the notes after the results.", "structure": {"cell": {"a": 5.529, "b": 5.638, "c": 9.563, "beta": 125.09}, "sites": [["Ca", "4e", 0.2336, 0.0406, 0.7465], ["Ta", "2a", 0, 0, 0], ["Ta", "2d", 0.5, 0, 0.5], ["O", "4e", 0.236, 0.7146, 0.4501], ["O", "4e", 0.34, 0.0224, 0.2503], ["N", "4e", 0.1708, 0.2159, 0.4559]], "relaxed_in": "r²SCAN", "starting_structure": "a calculated one from the Alexandria database"}, "values": {"electron_mass_mₑ": 0.52, "electron_masses_by_direction_mₑ": {"along b": 0.44, "at 10° from a": 0.53, "at 10° from the normal to the ab plane": 0.63}, "electron_density_of_states_mass_mₑ": 0.79, "effective_density_of_conduction_states_at_300_K_per_cm3": 1.8e+19, "conduction_bottom_at": "Γ", "distance_to_the_next_conduction_band_eV": 0.0, "hole_mass_mₑ": 0.68, "hole_masses_by_direction_mₑ": {"along b": 0.41, "along a": 0.52, "normal to the ab plane": 11}, "hole_density_of_states_mass_mₑ": 1.5, "effective_density_of_valence_states_at_300_K_per_cm3": 4.6e+19, "valence_top_at": "Γ", "distance_to_the_next_valence_band_eV": 0.0}, "ground_state": {"method": "r²SCAN", "program": "dft", "energy_above_hull_meV_per_atom": 51, "magnetic_order": "none"}, "notes_on_the_results": {"notes": ["The remaining notes are on the crystal's structure and ground state.", "Another structure of this formula, one from the Materials Project in space group Pmc2_1, lies 50 meV per atom below the crystal."]}, "run_times": {"this_property": ["r²SCAN single point with band energies, 6 runs (20 atoms, 36 k-points): from 10 s (bands at 67 k-points) to 22 s (bands at 290 k-points) on 16 vCPUs, summing to 94 s.", "BoltzTraP2, band interpolation and Boltzmann transport (20 atoms, 8 bands, 715 irreducible k-points): 31 s on 4 vCPUs (Intel Xeon).", "Together these used 27 vCPU-minutes."]}}